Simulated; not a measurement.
{"property": "adsorption energy", "adsorbate": "ZnEt2", "adsorbate_name": "diethylzinc", "adsorbate_formula": "C4H10Zn", "surface": "bare Ta(110)", "series": ["Adsorption of ZnEt2 on the close-packed faces of bare metals, changing the metal"], "definition": "The energy of the slab with one adsorbate, less those of the relaxed clean slab and the free adsorbate, so that a negative one means binding. It has no zero-point, thermal or spin–orbit term.", "method": "Plane-wave PAW DFT, with a dipole correction and Gaussian smearing of 0.2 eV, extrapolated to none. r²SCAN+rVV10 relaxed the slabs at a cutoff of 570 eV with a shifted 3×3 mesh. rev-vdW-DF2 and vdW-DF2 each relaxed the lowest structure and its references again, with no search of its own (so a looser form may be lower in it) and with the slab scaled to its own lattice, at 510 eV (570 for vdW-DF2). The free adsorbate is in a box, at Γ with 0.01 eV of smearing, relaxed from a conformer that the learned potential OrbMol chose. The DFT code's cutoffs are the middle of a smooth edge, and its single points have its search for lower electronic states. The slab's runs have no spin.", "slab": "The slab was cut from the bulk crystal, with 4 atomic layers. The lowest 2 are held at the bulk's places. Its cell has 64 Ta, and one adsorbate on one side, which is 0.81 per nm².", "search": "The learned potential PET-MAD with D3 and another learned potential proposed poses from 240 starts and 48 further moves. DFT took a few steps in 13 trials, and went on to relax 7. The search was for the whole molecule, and didn't look for its reactions, whose products may lie much lower. Starts were put in contact, so a barrier may lie between the gas and a structure here.", "known_errors": "Against 16 measured energies of NH₃ and small organic molecules on Cu, Ag, Au and Pt, r²SCAN+rVV10 failed our check. It missed them by 0.22 eV on average (31% of their mean), always binding too strongly, and changes between like cases by 0.22 eV (42%). The other methods' errors in the energies were 11% in rev-vdW-DF2, 34% in vdW-DF2 and 55% in RPBE (4 cases). None of those adsorbates had Zn. Against the RPA on its own structures, on Cu, Ru, Mo and TiN, r²SCAN+rVV10 bound molecules more strongly by 0.42 eV on average (44%, in 38 cases), and atoms and radicals by 0.45 eV (12%, in 17). rev-vdW-DF2 did so by 21% and 13%. In 70 random cases, two searches that were at least as thorough as this one differed by over 0.05 eV in five (by up to 1.2 eV, or about 50%), and in a sixth only one of them found a minimum with the molecule whole. So a lower structure is missed in a few per cent or more. In 25 cases, 1.3 to 2 times the area moved the energy by 0.02 eV on average (1%), and 0.19 at most. On ten metallic faces two more held layers moved CO's and O's energies by 0.06 eV on average (2%), and by 0.13 at most.", "adsorption_energy_eV": {"r²SCAN+rVV10": -2.03, "rev-vdW-DF2": -1.6, "vdW-DF2": null}, "why_null": {"vdW-DF2": "It didn't keep this form in that functional. It is split into C2H5Zn (bonded to the surface's Ta) and C2H5 (bonded to the surface's Ta). Within the adsorbate 1 Zn–C bond opened."}, "agreement": "The 2 functionals agree on the sign. They span 0.43 eV, or 21% of r²SCAN+rVV10's value.", "lower_product_from_another_start": {"about": "So in r²SCAN+rVV10 the whole adsorbate is at best metastable. The barrier to this wasn't calculated and may be high, and other products may lie lower.", "binding": "It is split into C2H5Zn (bonded to the surface's Ta) and C2H5 (bonded to the surface's Ta). Within the adsorbate 1 Zn–C bond opened.", "energy_from_the_same_zero_eV": {"r²SCAN+rVV10": -3.23, "rev-vdW-DF2": -2.66, "vdW-DF2": -1.75}}, "log10_of_the_desorption_rate_per_s": {"about": "Only an estimate, which takes the binding energy for the barrier. Its prefactor of 1e16 per second is assumed, and could be off by two or three powers of ten. Each 0.1 eV of error in the energy is about another, and r²SCAN+rVV10 mostly binds too strongly, so the true rate is probably higher, and may lie outside the range. A reaction may come first.", "150 °C": {"r²SCAN+rVV10": -8, "range_over_the_functionals": [-8, -3]}, "300 °C": {"r²SCAN+rVV10": -2, "range_over_the_functionals": [-2, 2]}}, "in_r²SCAN+rVV10": {"geometry": {"about": "A bond here is a distance within 0.4 Å of the sum of two covalent radii, or 0.3 Å with H.", "binding": "1 of its C is bonded to 1 Ta of the surface; its Zn is bonded to 3 Ta of the surface; 1 of its H is bonded to 1 Ta of the surface.", "bonds_to_the_surface": {"adsorbate C (which had bonds to 1 C, 2 H and 1 Zn) to surface Ta": {"ang": [2.25], "bond_index_ICOBI": [0.61]}, "adsorbate Zn (which had bonds to 2 C) to surface Ta": {"ang": [2.73, 2.78, 2.92], "bond_index_ICOBI": [0.15, 0.2, 0.14]}, "adsorbate H (which had bonds to 1 C) to surface Ta": {"ang": [2.11], "bond_index_ICOBI": [0.09]}}, "height_of_its_lowest_Zn_over_the_outermost_Ta_ang": 2.28, "its_most_changed_bonds_free_and_adsorbed_ang": {"Zn–C": [[1.93, 2.263], [1.93, 1.968]], "C–H": [[1.096, 1.157], [1.092, 1.103], [1.092, 1.095], [1.092, 1.094]], "C–C": [[1.534, 1.522], [1.534, 1.525]]}, "angles_free_and_adsorbed_deg": {"at its bonded Zn": [[179.8], [110.7]]}, "largest_move_in_the_slab_but_for_H_ang": {"Ta": 0.33}, "shortest_distance_to_its_periodic_images_ang": 6.51}, "parts_of_the_energy_eV": {"straining_the_slab": 0.36, "straining_the_adsorbate": 1.67, "joining_the_two_in_those_shapes": -4.06}, "rVV10's_term_within_the_whole_eV": -0.51, "bader_charges_e": {"net_on_the_adsorbate's_atoms": -0.62, "at_its_closest_bonds_before_and_after": {"adsorbate C (which had bonds to 1 C, 2 H and 1 Zn)": [-0.31, -0.47], "adsorbate Zn (which had bonds to 2 C)": [0.78, 0.28], "adsorbate H (which had bonds to 1 C)": [-0.03, -0.09], "surface Ta": [-0.13, 0.38]}}, "dipole_of_the_free_adsorbate_debye": 0.04, "work_function_clean_and_covered_eV": [4.98, 4.6], "d_band_centre_of_the_clean_site_from_the_fermi_level_eV": {"Ta": 1.24}, "other_relaxed_structures": [{"binding": "Its Zn is bonded to 4 Ta of the surface; 2 of its C are each bonded to 1 Ta of the surface; 2 of its H are each bonded to 1 Ta of the surface.", "closest_bonds": ["adsorbate Zn (which had bonds to 2 C) to surface Ta, 2.72 Å", "adsorbate Zn (which had bonds to 2 C) to surface Ta, 2.72 Å"], "energy_from_the_same_zero_eV": -1.99}], "structure": {"about": "In Å, from the slab's nearest atom, with z along the outward normal.", "cell_ang": [[11.41, 0.0, 0.0], [-3.803, 10.757, 0.0], [0.0, 0.0, 31.0]], "adsorbate": ["Zn -1.50 -1.15 1.97", "C -0.19 1.59 2.90", "C 0.22 0.29 2.22", "H 0.56 1.94 3.62", "H -0.36 2.41 2.19", "H -1.13 1.45 3.44", "H 0.53 -0.45 2.97", "H 1.22 0.47 1.66", "C -3.53 -2.46 3.67", "C -2.22 -1.68 3.73", "H -3.41 -3.41 3.13", "H -3.91 -2.70 4.67", "H -4.31 -1.90 3.15", "H -2.34 -0.77 4.32", "H -1.44 -2.28 4.22"], "nearest_atoms_of_the_slab": ["Ta 0.00 0.00 0.00", "Ta -0.94 2.75 -0.32", "Ta 2.91 0.04 -0.35", "Ta -1.86 -2.66 -0.33", "Ta -2.83 0.01 -0.34", "Ta 1.95 2.78 -0.36", "Ta -4.72 -2.65 -0.31", "Ta 0.97 -2.65 -0.32", "Ta -3.76 -5.33 -0.33", "Ta 0.99 5.43 -0.32"]}}, "as_the_other_functionals_relaxed_it": {"rev-vdW-DF2": {"lattice_longer_by_percent": 0.2, "bond_from_its_C_to_Ta_ang": 2.27}}, "orbital_levels_from_the_vacuum_eV": {"about": "An empty level within 1.2 eV of the vacuum is left out.", "r²SCAN+rVV10": {"free_adsorbate": {"highest_filled": -5.64}}}, "runs_below": "They are those on the slab with its adsorbate, and any that ran out of memory. The references' had like inputs, and are left out with their warnings. The first steps were stopped after six on purpose, which the DFT code can call a failure.", "run_times": ["run in the DFT code that needed more memory, 19 runs: 34 to 841 s each on 8 vCPUs (AMD EPYC).", "relaxations with a learned potential, and not DFT (79 atoms): 43 s on one shared H100.", "search for poses with the learned potential PET-MAD-S 1.6.0 and D3 (79 atoms): 860 s on 16 vCPUs (AMD EPYC).", "r²SCAN+rVV10 first steps from several poses in the DFT code, 4 runs (79 atoms): 1,699 to 2,995 s each on 16 vCPUs (AMD EPYC).", "r²SCAN+rVV10 relaxation, 7 runs (79 atoms): 269 to 2,264 s each on 16 vCPUs (AMD EPYC).", "r²SCAN+rVV10 single point, 5 runs (79 atoms): 535 to 1,290 s each on 16 vCPUs (AMD EPYC).", "rev-vdW-DF2 relaxation, 2 runs (79 atoms): 910 to 1,689 s each on 16 vCPUs (AMD EPYC).", "rev-vdW-DF2 single point, 2 runs (79 atoms): 167 to 177 s each on 16 vCPUs (AMD EPYC).", "vdW-DF2 relaxation, 2 runs (79 atoms): 1,952 to 2,321 s each on 16 vCPUs (AMD EPYC).", "vdW-DF2 single point, 2 runs (79 atoms): 286 to 293 s each on 16 vCPUs (AMD EPYC)."]}